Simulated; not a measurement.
{"formula": "ThHTeI", "space_group": "R3m", "property": "spin–orbit splittings at the band edges", "method": {"name": "r²SCAN with spin–orbit coupling", "program": "dft", "known_error": "In our tests on 11 semiconductors with no atom heavier than tellurium, r²SCAN's split-off energies were typically 5% under the measured ones (in Carrier and Wei, arXiv:cond-mat/0403409), while its gaps are usually too narrow, and its spin splittings have had only one test against measurement (Sakano et al., arXiv:1205.3005)."}, "notes": ["The bands, and so the gap, were made self-consistent with spin–orbit coupling, with no atom moved.", "Coordinates of k are in the reciprocal axes of the conventional cell.", "The remaining notes are on the crystal's structure and ground state.", "The gap in r²SCAN+rVV10 is typically 20 to 30% too narrow, by our tests.", "With spin–orbit coupling a gap in r²SCAN+rVV10 is usually too narrow, so it needn't be nearer the real one than the gap without."], "values": {"r²SCAN_gap_without_the_coupling_eV": 2.15, "r²SCAN_gap_with_the_coupling_eV": 1.94, "valence_top_at": "near k = (0.08, 0.08, 0)", "conduction_bottom_at": "Γ", "valence_spin_splitting_meV": 290, "conduction_spin_splitting_meV": 0, "conduction_spin_splitting_coefficient_α_eV_Å": "under 0.05"}, "structure": {"cell": {"a": 4.163, "c": 22.671}, "sites": [["Th", "3a", 0, 0, 0], ["H", "3a", 0, 0, 0.3278], ["Te", "3a", 0, 0, 0.754], ["I", "3a", 0, 0, 0.5684]], "relaxed_in": "r²SCAN+rVV10", "starting_structure": "a calculated one from the Alexandria database"}, "ground_state": {"method": "r²SCAN+rVV10", "program": "dft", "energy_above_hull_meV_per_atom": 0, "magnetic_order": "none"}, "notes_on_the_results": {"notes": ["Without the coupling, neither edge is a threefold level that lies clear of the other bands, so no split-off energy is given.", "Spins at the valence edge: the band's two branches lie 288 meV apart. The edge is a valley away from the k-points at which time reversal makes them meet, so it has no linear coefficient.", "Spins at the conduction edge: the band's two branches lie within 1 meV of each other. Near Γ they have no splitting that is linear in k, or one with a coefficient under 0.05 eV Å. The fit gives about 0.039, which is too small to be resolved here."]}, "run_times": {"this_property": ["r²SCAN single point, 2 runs (4 atoms): 5 s (100 k-points) and 8 s (392 k-points) on 4 vCPUs (AMD EPYC).", "r²SCAN single point with band energies, 3 runs (4 atoms, 100 k-points): from 6 s (bands at 26 k-points) to 8 s (bands at 69 k-points) on 4 vCPUs (AMD EPYC), summing to 21 s.", "r²SCAN+SOC single point with band energies (4 atoms, 100 k-points, with a search for the band edges over many further k-points): 8 s on 16 vCPUs (AMD EPYC).", "Together these used 4.4 vCPU-minutes."]}}